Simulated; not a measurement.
{"formula": "MgPtTeO6", "space_group": "P4_2nm", "property": "relaxed structure and formation energy", "method": {"name": "r²SCAN", "program": "dft", "known_error": "On oxides and halides in our tests, it missed measured formation enthalpies by 0.07 eV per atom and volumes by 1% on average. Its competing phases and elements may have used any of our builds. Put on one zero, their energies agreed within 0.13 meV per atom in nine of ten, but about one magnetic run in fifty ended in another state."}, "notes": ["A learned potential took the relaxation's first steps, and DFT finished it. No distortion of lower symmetry was looked for, except any that an order of spins or orbitals brings, so the crystal may be unstable against one.", "The values with spin–orbit coupling rest on a further run, with no atom moved. All the others leave it out.", "The hull is built from a list of measured and predicted phases of these elements, in the same method. Most of those were relaxed by a learned potential and then loosely by DFT, which in a few left the potential's cell as it was.", "In our tests the cohesive energies of 22 transition metals missed by 0.4 eV per atom on average, and a compound carries its elements' errors in proportion.", "A label such as O1 counts that element's sites, in the structure's order.", "The formation energy is relative to hcp Mg, fcc Pt, trigonal Te and O₂ molecules."], "caution": "Some of these results are doubtful; see the notes after them.", "values": {"formation_energy_eV_per_atom": -1.4, "energy_above_hull_meV_per_atom": 0, "cohesive_energy_eV_per_atom": 4.37, "band_gap_eV": 1.09, "gap_is_direct": true, "least_direct_gap_eV": 1.09, "density_g_per_cm3": 7.52, "volume_Å3_per_atom": 10.88, "magnetic_order": "none", "formation_energy_with_spin_orbit_eV_per_atom": -1.405, "band_gap_with_spin_orbit_eV": 1.17, "least_direct_gap_with_spin_orbit_eV": 1.17, "dimensions_of_bonding": 3, "is_polar": true, "nearest_neighbours_Å": {"Te–O": 1.94, "Pt–O": 2.0, "Mg–O": 2.01}, "neighbours": {"Mg": "6 O (2 at 2.01 and 4 at 2.03 Å) [MgO₆ octahedron, angles 76 to 101°]", "Pt": "6 O (2 at 2.00, 2 at 2.01 and 2 at 2.02 Å) [PtO₆ octahedron, angles 75 to 102°]", "Te": "6 O (2 at 1.94 and 4 at 1.95 Å) [TeO₆ octahedron, angles 78 to 101°]", "O1": "1 Te at 1.95 Å, 1 Pt at 2.01 Å and 1 Mg at 2.03 Å", "O2": "1 Te at 1.94 Å, 1 Pt at 2.00 Å and 1 Mg at 2.03 Å", "O3": "1 Te at 1.95 Å, 1 Mg at 2.01 Å and 1 Pt at 2.02 Å"}, "shortest_distances_of_other_pairs_Å": {"Mg–Pt": 3.06}, "lowest_mixture_of_other_formulas": [{"formula": "MgTeO4", "space_group": "P2/c", "share_of_atoms": 0.667, "formation_energy_eV_per_atom": -1.775, "structure_is_from": "the Materials Project"}, {"formula": "PtO2", "space_group": "Pnnm", "share_of_atoms": 0.333, "formation_energy_eV_per_atom": -0.625, "structure_is_from": "the Materials Project"}], "energy_above_that_mixture_meV_per_atom": -9}, "structure": {"cell": {"a": 4.604, "c": 9.237}, "sites": [["Mg", "2a", 0, 0, 0], ["Pt", "2a", 0, 0, 0.3313], ["Te", "2a", 0, 0, 0.6673], ["O", "4c", 0.1887, 0.1887, 0.5034], ["O", "4c", 0.1921, 0.1921, 0.8272], ["O", "4c", 0.201, 0.201, 0.165]], "relaxed_in": "r²SCAN", "before_relaxation": {"source": "a guess, made by putting other elements into another crystal's structure, and relaxing or resizing it with learned potentials", "space_group": "P4_2nm", "cell": {"a": 4.611, "c": 9.243}, "sites": [["Mg", "2a", 0, 0, 0], ["Pt", "2a", 0, 0, 0.3308], ["Te", "2a", 0, 0, 0.6666], ["O", "4c", 0.1891, 0.1891, 0.5022], ["O", "4c", 0.192, 0.192, 0.8277], ["O", "4c", 0.1999, 0.1999, 0.1646]]}}, "notes_on_the_results": {"notes": ["Through its 6 O, Mg shares edges with 1 Pt and 1 Te, and corners with 4 Pt and 4 Te. Through its 6 O, Pt shares edges with 1 Mg and 1 Te, and corners with 4 Mg and 4 Te. Through its 6 O, Te shares edges with 1 Mg and 1 Pt, and corners with 4 Mg and 4 Pt.", "Another structure of this formula, one from Alexandria in space group P-31c, lies 2 meV per atom above the crystal, which counts as a tie, and its volume is about 4% larger.", "The relaxed crystal is itself among the listed phases, one built by analogy with a form of NiPtTeO₆.", "No moments survive from a start with parallel spins.", "The band gap is direct, at A.", "In our tests on compounds of Rh, Ir, Pd, Pt or Au with oxygen or a halogen, so narrow a gap in r²SCAN was typically 45 to 65% narrower than HSE06's, which may itself be too wide."]}, "run_times": {"relaxation_and_ground_state": ["The learned potential PET-MAD, first guess at the structure, which DFT may not use (18 atoms): 16 s on 4 vCPUs (Intel Xeon).", "r²SCAN single point, 3 runs (18 atoms): from 9 s (36 k-points) to 19 s (192 k-points) on 4 vCPUs (AMD EPYC), summing to 46 s.", "r²SCAN relaxation (18 atoms, 75 k-points, 6 steps): 20 s on 4 vCPUs (AMD EPYC).", "r²SCAN single point with band energies (18 atoms, 75 k-points, bands at 59 k-points): 10 s on 16 vCPUs (AMD EPYC).", "r²SCAN single point with band energies (18 atoms, 75 k-points, bands at 3 k-points): 11 s on 4 vCPUs (AMD EPYC).", "r²SCAN+SOC single point with band energies (18 atoms, 36 k-points, bands at 9 k-points): 9 s on 16 vCPUs (AMD EPYC).", "Together these used 11 vCPU-minutes."]}}